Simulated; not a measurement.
{"series": "Permittivity and gap: rock-salt MgO with 2 M for Mg and 2 Mg vacancies in 16 formula units, in the lowest arrangement found, stress-free", "what_changes": "M", "about": "These values are gathered from the members' own records, and the series may have further members that aren't given here. A pair of members is compared in the methods that have both. The methods disagree on it if two put it in opposite orders, each by more than any stated margin, and it's otherwise too close to tell if one is within that margin. Signs are counted likewise. A percentage is null where the mean size is within the margin. Agreement between methods doesn't show that they're right.", "quantities": [{"quantity": "1000 over the mean static permittivity", "methods_and_checks": ["DFT in VASP at 0 K, in small ordered cells, from structures that the learned potential PET-MAD proposed. Each functional has its own relaxations. Of the checks against measurements that bear on such cells, r²SCAN+rVV10 passed 2 and missed 1, as the members' records say. It missed the check of changes with doping and alloying. A doped cell is one arrangement in one shape of cell, either of which can decide the sign of a change. Measured films of about Mg₁₃Be₃O₁₆ have a permittivity of 18 (Lee and others), nearly twice MgO's, which this method misses: r²SCAN+rVV10 gives about 9.6, against MgO's 9.5."], "members": [{"member": "Ge", "note": "By formal charges, its ions' shifts give a polarisation in µC/cm² of 1.8 in r²SCAN+rVV10, 4.9 in PBEsol and 0 in the LDA. Its own record lists a doubt.", "r²SCAN+rVV10": 23.4, "PBEsol": 71.8, "LDA": 20.1}, {"member": "Hf", "r²SCAN+rVV10": 82.1, "PBEsol": 76.5, "LDA": 81.9}, {"member": "Ti", "r²SCAN+rVV10": 66.5, "PBEsol": 60.5, "LDA": 66.7}, {"member": "Zr", "r²SCAN+rVV10": 78.3, "PBEsol": 73.5, "LDA": 78.9}], "agreement": {"margin": 0.7, "all methods": {"on_each_member's_sign": {"agree": 4, "disagree": 0}, "on_each_pair's_order": {"agree": 5, "disagree": 1}}, "PBEsol against r²SCAN+rVV10": {"on_each_member's_sign": {"agree": 4, "disagree": 0}, "on_each_pair's_order": {"agree": 5, "disagree": 1}, "mean_difference": 8.0, "mean_absolute_difference_as_percent_of_the_mean_size": 25.9, "mean_absolute_difference_in_changes_between_members_as_percent_of_their_mean_size": 87.3}, "LDA against r²SCAN+rVV10": {"on_each_member's_sign": {"agree": 4, "disagree": 0}, "on_each_pair's_order": {"agree": 6, "disagree": 0}, "mean_difference": -0.675, "mean_absolute_difference_as_percent_of_the_mean_size": 1.7, "mean_absolute_difference_in_changes_between_members_as_percent_of_their_mean_size": 6.4}}}, {"quantity": "the permittivity between fields of ±1 MV/cm along the most polarisable axis", "methods_and_checks": ["DFT in VASP at 0 K, in small ordered cells, from structures that the learned potential PET-MAD proposed. Each functional has its own relaxations. For such cells it has no check against measurements. A doped cell is one arrangement in one shape of cell, either of which can decide the sign of a change."], "members": [{"member": "Ge", "note": "The field switches it in r²SCAN+rVV10 and PBEsol. Its own record lists a doubt.", "r²SCAN+rVV10": 64.0, "PBEsol": 86.3, "LDA": 52.3}, {"member": "Hf", "r²SCAN+rVV10": 13.1, "PBEsol": 14.2, "LDA": 13.2}, {"member": "Ti", "r²SCAN+rVV10": 17.9, "PBEsol": 19.8, "LDA": 17.7}, {"member": "Zr", "r²SCAN+rVV10": 13.9, "PBEsol": 14.7, "LDA": 13.7}], "agreement": {"margin": 1.6, "all methods": {"on_each_member's_sign": {"agree": 4, "disagree": 0}, "on_each_pair's_order": {"agree": 5, "disagree": 0, "too_close_to_tell": 1}}, "PBEsol against r²SCAN+rVV10": {"on_each_member's_sign": {"agree": 4, "disagree": 0}, "on_each_pair's_order": {"agree": 5, "disagree": 0, "too_close_to_tell": 1}, "mean_difference": 6.52, "mean_absolute_difference_as_percent_of_the_mean_size": 24.0, "mean_absolute_difference_in_changes_between_members_as_percent_of_their_mean_size": 41.7}, "LDA against r²SCAN+rVV10": {"on_each_member's_sign": {"agree": 4, "disagree": 0}, "on_each_pair's_order": {"agree": 5, "disagree": 0, "too_close_to_tell": 1}, "mean_difference": -3.0, "mean_absolute_difference_as_percent_of_the_mean_size": 11.2, "mean_absolute_difference_in_changes_between_members_as_percent_of_their_mean_size": 22.6}}}, {"quantity": "the gap, in eV", "methods_and_checks": ["DFT in VASP at 0 K, in small ordered cells, from structures that the learned potential PET-MAD proposed. Each functional has its own relaxations, but for the hybrids and any G₀W₀, which are on the r²SCAN+rVV10 structures. Of the checks against measurements that bear on such cells, HSE06 passed 1 and missed none, as the members' records say. A doped cell is one arrangement in one shape of cell, either of which can decide the sign of a change."], "members": [{"member": "Ge", "note": "Its own record lists a doubt.", "r²SCAN+rVV10": 3.74, "PBEsol": 2.99, "LDA": 3.2, "HSE06": 4.86, "dielectric-dependent hybrid": 6.15}, {"member": "Hf", "r²SCAN+rVV10": 4.91, "PBEsol": 4.34, "LDA": 4.31, "HSE06": 6.12, "dielectric-dependent hybrid": 7.29}, {"member": "Ti", "r²SCAN+rVV10": 3.26, "PBEsol": 2.88, "LDA": 2.85, "HSE06": 4.61, "dielectric-dependent hybrid": 5.59}, {"member": "Zr", "r²SCAN+rVV10": 4.37, "PBEsol": 3.88, "LDA": 3.86, "HSE06": 5.57, "dielectric-dependent hybrid": 6.68}], "agreement": {"margin": 0.02, "all methods": {"on_each_member's_sign": {"agree": 4, "disagree": 0}, "on_each_pair's_order": {"agree": 6, "disagree": 0}}, "PBEsol against r²SCAN+rVV10": {"on_each_member's_sign": {"agree": 4, "disagree": 0}, "on_each_pair's_order": {"agree": 6, "disagree": 0}, "mean_difference": -0.548, "mean_absolute_difference_as_percent_of_the_mean_size": 13.5, "mean_absolute_difference_in_changes_between_members_as_percent_of_their_mean_size": 21.3}, "LDA against r²SCAN+rVV10": {"on_each_member's_sign": {"agree": 4, "disagree": 0}, "on_each_pair's_order": {"agree": 6, "disagree": 0}, "mean_difference": -0.515, "mean_absolute_difference_as_percent_of_the_mean_size": 12.7, "mean_absolute_difference_in_changes_between_members_as_percent_of_their_mean_size": 10.8}, "HSE06 against r²SCAN+rVV10": {"on_each_member's_sign": {"agree": 4, "disagree": 0}, "on_each_pair's_order": {"agree": 6, "disagree": 0}, "mean_difference": 1.22, "mean_absolute_difference_as_percent_of_the_mean_size": 30.0, "mean_absolute_difference_in_changes_between_members_as_percent_of_their_mean_size": 12.5}, "dielectric-dependent hybrid against r²SCAN+rVV10": {"on_each_member's_sign": {"agree": 4, "disagree": 0}, "on_each_pair's_order": {"agree": 6, "disagree": 0}, "mean_difference": 2.36, "mean_absolute_difference_as_percent_of_the_mean_size": 57.9, "mean_absolute_difference_in_changes_between_members_as_percent_of_their_mean_size": 6.3}}}]}